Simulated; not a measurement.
{"formula": "Tm2NCl3", "space_group": "C2/m", "property": "Bader charges", "method": {"name": "r²SCAN+rVV10, with Bader's analysis of the density", "program": "our DFT code", "known_error": "In our tests on ten compounds of lanthanides with 4f in the core, our DFT code's charge on the lanthanide was 0.03 to 0.08 e higher than VASP's, and no other element's differed by more."}, "notes": ["Sites are numbered by element in the order of the structure's list, and are given only where an element's atoms differ by 0.05 e or more.", "A Bader charge is not an oxidation state: in a salt it's usually smaller, and in an alloy it also counts how the atoms share the space.", "Our own script averages the atoms' charges, and gives any maximum of the density on a bond between two like atoms of a non-metal or metalloid to those atoms.", "The remaining notes are on the crystal's structure and ground state.", "Tm is calculated as trivalent, with its 4f electrons held in the core, so their moment and levels are left out. Its PAW file is pslibrary's, regenerated with an added f projector that was set by agreement with VASP.", "Tm's empty 4f level may really lie below the conduction band, and narrow the gap.", "The gap in r²SCAN+rVV10 is usually too narrow, unless a real 4f level lies inside it."], "caution": "The crystal's structure or ground state is in some doubt; see the notes after the results.", "values": {"mean_charges_e": {"Tm": 2.03, "N": -1.81, "Cl": -0.75}, "charges_of_unlike_sites_e": {"Tm1": 2.0, "Tm2": 2.06}, "mean_basin_volumes_Å3": {"Tm": 13.7, "N": 16.2, "Cl": 27.7}}, "structure": {"cell": {"a": 15.333, "b": 3.727, "c": 10.247, "beta": 119.84}, "sites": [["Tm", "4i", 0.0876, 0, 0.4524], ["Tm", "4i", 0.3634, 0, 0.2066], ["N", "4i", 0.0764, 0, 0.6575], ["Cl", "4i", 0.1622, 0, 0.0161], ["Cl", "4i", 0.2731, 0, 0.3857], ["Cl", "4i", 0.4486, 0, 0.7577]], "relaxed_in": "r²SCAN+rVV10", "starting_structure": "a calculated one, made by putting other elements into a structure from the Materials Project or the Crystallography Open Database and relaxing it with the learned potential PET-OMat"}, "ground_state": {"method": "r²SCAN+rVV10", "program": "our DFT code", "energy_above_hull_meV_per_atom": 0, "magnetic_order_without_4f_moments": "none"}, "notes_on_the_results": {"notes": ["The remaining notes are on the crystal's structure and ground state.", "The crystal's strongest bonds, judged by their lengths, formed layers before its relaxation, and now form a three-dimensional network."]}, "run_times": {"this_property": ["Our DFT code, r²SCAN+rVV10 single point with Bader charges (12 atoms, 160 k-points): 19 s on 16 vCPUs (Intel Xeon)."]}}